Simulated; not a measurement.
{"formula": "Sr2La2Mn4O11", "space_group": "I4/mmm", "property": "relaxed structure and formation energy", "method": {"name": "r²SCAN+U (U = 1.7 eV on Mn)", "program": "dft", "known_error": "On oxides and halides with a U in our tests, it missed measured formation enthalpies by 0.03 eV per atom and volumes by 1% on average. Its competing phases and elements may have used any of our builds. Put on one zero, their energies agreed within 0.13 meV per atom in nine of ten, but about one magnetic run in fifty ended in another state."}, "notes": ["A learned potential took the relaxation's first steps, and DFT finished it. No distortion of lower symmetry was looked for, except any that an order of spins or orbitals brings, so the crystal may be unstable against one.", "The hull is built from a list of measured and predicted phases of these elements, in the same method. Most of those were relaxed by a learned potential and then loosely by DFT, which in a few left the potential's cell as it was.", "The energies of the metals with a U, and of O₂, F₂ and Cl₂, each have a shift that is fitted to measured formation enthalpies.", "A label such as Mn1 counts that element's sites, in the structure's order.", "The formation energy is relative to fcc Sr (ferromagnetic in r²SCAN, unlike the real metal; the moments lower that metal by about 8 meV per Sr atom), double hcp La, Mn's fitted energy and O₂'s fitted energy.", "Our list of phases has no other structure of this formula, so none was compared.", "The relaxed crystal is itself among the listed phases, one from the Materials Project.", "r²SCAN+U can choose the wrong magnetic order, or give one to a crystal that really has none."], "caution": "Some of these results are doubtful; see the notes after them.", "values": {"formation_energy_eV_per_atom": -2.775, "energy_above_hull_meV_per_atom": 46, "band_gap_eV": 0.0, "states_at_fermi_level_per_eV_per_atom": 0.07, "unenhanced_sommerfeld_coefficient_mJ_per_K2_per_mol_of_atoms": 0.16, "density_g_per_cm3": 5.99, "volume_Å3_per_atom": 12.39, "magnetic_order": "antiferromagnetic", "kind_of_order_is_decided_in_this_method": true, "net_moment_μB_per_formula_unit": 0.0, "dimensions_of_bonding": 3, "is_polar": false, "nearest_neighbours_Å": {"Mn–O": 1.83, "Sr–O": 2.73, "La–O": 2.74}, "neighbours": {"Sr": "10 O (8 at 2.73 and 2 at 2.78 Å)", "La": "12 O (8 at 2.74 and 4 at 2.78 Å) [LaO₁₂ cuboctahedron]", "Mn1": "6 O (1 at 1.83, 1 at 1.85 and 4 at 2.03 Å) [MnO₆ octahedron, uneven bonds]", "Mn2": "5 O (4 at 1.90 and 1 at 1.99 Å) [MnO₅ square pyramid]", "O1": "2 Mn at 1.83 Å (180° apart) and 4 Sr at 2.78 Å", "O2": "2 Mn at 1.85 and 1.99 Å (180° apart) and 4 La at 2.78 Å", "O3": "2 Mn at 1.90 and 2.03 Å (180° apart), 2 Sr at 2.73 Å and 2 La at 2.74 Å"}, "shortest_distances_of_other_pairs_Å": {"Sr–Mn": 3.33, "La–Mn": 3.35, "Mn–Mn": 3.66, "Sr–La": 3.8, "Sr–Sr": 3.93, "La–La": 3.93}, "lowest_mixture_of_other_formulas": [{"formula": "LaMnO3", "space_group": "Pnma", "share_of_atoms": 0.526, "formation_energy_eV_per_atom": -3.01, "structure_is_from": "the Materials Project"}, {"formula": "Sr2Mn2O5", "space_group": "Pbam", "share_of_atoms": 0.474, "formation_energy_eV_per_atom": -2.611, "structure_is_from": "the Materials Project"}], "energy_above_that_mixture_meV_per_atom": 46}, "structure": {"cell": {"a": 5.562, "c": 15.217}, "sites": [["Sr", "4c", 0, 0.5, 0], ["La", "4d", 0, 0.5, 0.25], ["Mn", "4e", 0, 0, 0.1204], ["Mn", "4e", 0, 0, 0.373], ["O", "2a", 0, 0, 0], ["O", "4e", 0, 0, 0.2421], ["O", "16m", 0.2415, 0.2415, 0.3756]], "relaxed_in": "r²SCAN+U (U = 1.7 eV on Mn)", "before_relaxation": {"source": "a calculated one from the Alexandria database", "space_group": "I4/mmm", "cell": {"a": 5.623, "c": 15.501}, "sites": [["Sr", "4c", 0, 0.5, 0], ["La", "4d", 0, 0.5, 0.25], ["Mn", "4e", 0, 0, 0.1208], ["Mn", "4e", 0, 0, 0.3709], ["O", "2a", 0, 0, 0], ["O", "4e", 0, 0, 0.2424], ["O", "16m", 0.2421, 0.2421, 0.3752]]}}, "notes_on_the_results": {"notes": ["The states at the Fermi level are averaged over about 0.1 eV. Its bands overlap so little that this average may be what gives it most of them, so they and the Sommerfeld coefficient are only rough.", "Through its 10 O, Sr shares faces with 4 Sr, 2 La and 4 Mn, edges with 4 Mn, and corners with 2 Sr and 8 La. Through its 12 O, La shares faces with 2 Sr, 4 La and 8 Mn, and corners with 8 Sr and 4 La. Through its 6 O, Mn1 shares faces with 4 Sr and 4 La, and corners with 6 Mn (Mn–O–Mn 180°). Through its 5 O, Mn2 shares faces with 4 La, edges with 4 Sr, and corners with 5 Mn (Mn–O–Mn 180°).", "The Mn ions lie on a symmetry axis and, by a rough count from the net moment, may have their d level partly filled, and no run started from a Jahn–Teller distortion that alternates from ion to ion. So r²SCAN+U could have missed a gap that needs such a distortion, or an order of the orbitals or charges.", "Occupations of the d shells' natural orbitals, out of 1 for each spin, with U = 1.7 eV on Mn: Mn1, majority 1.00, 0.99 × 2, 0.91, 0.49 and minority 0.24, 0.16, 0.11 × 2, 0.07; Mn2, majority 1.00 × 2, 0.99, 0.91, 0.56 and minority 0.25, 0.15, 0.10, 0.09 × 2.", "The electrons with a U may settle in several states, and this is the lowest that a search found in this cell.", "It has no gap, as the valence and conduction bands overlap, by at least 0.18 eV.", "The crystal comes out as a metal with its U, which suits insulators: a U favours moments, and an order of charges or orbitals that would open a gap can be missed."]}, "run_times": {"relaxation_and_ground_state": ["The learned potential PET-OMat, first guess at the structure, which DFT may not use (19 atoms): 9 s on 4 vCPUs (AMD EPYC).", "r²SCAN+U single point, 10 runs (spin-polarised): from 37 s (19 atoms, 36 k-points) to 55 s (19 atoms, 72 k-points, light settings) on 4 vCPUs (Intel Xeon), summing to 7.3 min.", "r²SCAN+U single point, 17 runs (spin-polarised): from 14 s (38 atoms, 36 k-points, light settings) to 76 s (38 atoms, 200 k-points) on 16 vCPUs (Intel Xeon), summing to 8.0 min.", "r²SCAN+U search for the lowest filling of the orbitals, 2 runs (9 k-points, spin-polarised, light settings): 33 s (19 atoms) and 37 s (38 atoms) on 4 vCPUs (Intel Xeon).", "r²SCAN+U relaxation, 10 runs (spin-polarised): from 12 s (19 atoms, 72 k-points, 6 steps) to 57 s (38 atoms, 36 k-points, 7 steps) on 16 vCPUs, summing to 6.1 min.", "r²SCAN+U single point with band energies, 2 runs (38 atoms, 200 k-points, spin-polarised): 73 s (bands at 21 k-points) and 2.5 min (bands at 69 k-points) on 16 vCPUs (Intel Xeon).", "Together these used 5.3 vCPU-hours."]}}